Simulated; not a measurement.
{"formula": "BaCoF4", "space_group": "I4/mcm", "property": "refractive index and optical absorption", "method": {"name": "r²SCAN+U by independent particles, moved to HSE06's gap, without excitons, local fields, phonons or spin–orbit coupling", "program": "dft", "known_error": "We have no test on magnets, and in our tests on 54 other crystals with direct gaps over 1.2 eV, it missed the refractive index measured below the gap by 3% on average."}, "notes": ["In a magnet one shift for all transitions is crude, and those within an ion's own shell, which colour many such crystals, are missing.", "The onsets share the error of HSE06's gap. In our tests on 44 magnetic insulators of 3d metals, HSE06 missed the measured gap, mostly an edge of absorption, by 0.7 eV on average, and was usually too wide.", "The remaining notes are on the crystal's structure and ground state.", "In our tests on five chlorides and bromides, the gap in r²SCAN with a U was up to 1.5 eV too narrow. We have tested no fluoride, whose gap may be several eV too narrow.", "r²SCAN+U can choose the wrong magnetic order, or give one to a crystal that really has none."], "caution": "Some of these results are doubtful; see the notes after them.", "values": {"refractive_index_at_long_wavelengths": 1.51, "electronic_permittivity": 2.29, "refractive_index_at_589_nm": 1.52, "refractive_index_at_589_nm_by_polarisation": {"across c": 1.52, "along c": 1.54}, "birefringence_at_long_wavelengths": 0.015, "birefringence_at_589_nm": 0.016, "abbe_number": 70, "onset_of_direct_absorption_at_1_per_μm_eV": 5.09, "onset_above_band_gap_eV": 0.3, "onset_of_direct_absorption_at_10_per_μm_eV": 7.37, "direct_absorption_at_589_nm_per_μm": 0, "efficiency_of_an_ideal_solar_cell_0.5_μm_thick_by_direct_absorption_percent": 0.0}, "structure": {"cell": {"a": 5.964, "c": 11.25}, "sites": [["Ba", "4a", 0, 0, 0.25], ["Co", "4d", 0, 0.5, 0], ["F", "16l", 0.1672, 0.6672, 0.12]], "relaxed_in": "r²SCAN+U (U = 2.3 eV on Co)", "starting_structure": "a calculated one from the Alexandria database"}, "ground_state": {"method": "r²SCAN+U", "program": "dft", "energy_above_hull_meV_per_atom": 111, "magnetic_order": "ferromagnetic", "kind_of_order_is_decided_in_this_method": false}, "notes_on_the_results": {"notes": ["Those differ slightly, which adds to the error of any difference between the runs, and can by itself fail a check.", "Every transition is moved up by 1.02 eV, which makes the least direct gap 4.79 eV, as in HSE06. That is also its band gap. The spectrum's run in the DFT code moved the transitions up by 0.79 eV, and our own script moved them from there to HSE06's direct gap, keeping their dipoles and finding the change in ε₁ by the Kramers–Kronig relation. The onset at 1 per μm is that of a band whose mean absorption peaks at only 1.02 per μm. Were that band a fifth weaker, the onset would be at 7.1 eV.", "The transition across r²SCAN+U's least direct gap, at Γ, is forbidden or nearly so: its Kane energy 2|p|²/m is under 0.01 eV. The first transition at that point whose mean Kane energy is 1 eV or more lies 2.42 eV higher.", "Direct absorption that is under 1 per μm, but can still matter in a thick piece, begins at the least direct gap of 4.79 eV.", "Some polarisation reaches 1 per μm at 5.05 eV, but from 5.24 to 7.08 eV none does, and only at 7.16 eV do they all. By axis, it is first reached at 5.05 eV across c and 7.08 eV along c. In between, the strongest absorption falls back to 0.00 per μm, at 5.88 eV.", "Up to 12 eV, the mean ε₂, smoothed by 0.1 eV, has peaks of 0.71 at 7.5 eV, 1.0 at 8.5 eV, 1.9 at 9.7 eV and 1.9 at 11.7 eV.", "The mean indices, the absorption, its onsets and the efficiency are from n and k averaged over the three principal polarisations, whose permittivities are the eigenvalues of the complex tensor. The electronic permittivity is the mean of those eigenvalues in the static limit, and so needn't be the mean index squared.", "A weaker band lies below the main absorption, and the onset at 1 per μm may be either's.", "The remaining notes are on the crystal's structure and ground state.", "Another structure of this formula, a measured one (COD 4103704) in space group Cmc2_1, lies 109 meV per atom below the crystal.", "The magnetic order is undecided, since the lowest states are too close to rank with confidence.", "The gap depends on the order: in r²SCAN+U and on the same k-points, another state, with opposed spins and no net moment, has a gap that is 0.10 eV wider."]}, "run_times": {"this_property": ["HSE06 single point with band energies (12 atoms, 32 k-points, bands at 2 k-points, spin-polarised): 23 s on 16 vCPUs (AMD EPYC).", "PBEsol+U single point (12 atoms, 16 k-points, spin-polarised): 40 s on 4 vCPUs (Intel Xeon).", "PBEsol+U single point (12 atoms, 16 k-points, spin-polarised): 5 s on 16 vCPUs (Intel Xeon).", "PBEsol+U search for the lowest filling of the orbitals (12 atoms, 16 k-points, spin-polarised, light settings): 54 s on 4 vCPUs (Intel Xeon).", "HSE06 single point with band energies (12 atoms, 32 k-points, bands at 2 k-points, spin-polarised): 4.9 min on 16 vCPUs (Intel Xeon).", "r²SCAN+U single point with independent-particle optics (12 atoms, 200 k-points, 100-point k-mesh for the optics, 119 bands, k·p interpolation between the k-points, spin-polarised): 1.7 min on 4 vCPUs (AMD EPYC).", "r²SCAN+U single point with independent-particle optics (12 atoms, 200 k-points, 1 k-point for the optics, 43 empty bands, spin-polarised): 61 s on 4 vCPUs (AMD EPYC).", "Together these used 1.7 vCPU-hours.", "Of these, the runs added for a hybrid functional (methods run: HSE06, PBEsol+U) used 92 vCPU-minutes.", "Of these, the runs added for an absorption spectrum (methods run: r²SCAN+U) used 11 vCPU-minutes.", "A calculation may also rest on runs that weren't added for it."]}}